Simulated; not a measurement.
{"formula": "Rb2NaYbF6", "space_group": "R-3", "property": "orbital make-up of the electronic states", "method": {"name": "r²SCAN, with Löwdin's projections of the states", "program": "our DFT code", "known_error": "In our tests on 61 crystals, our DFT code and VASP agreed within 0.05 eV on a centre and 1 point on a share nine times in ten, but another choice of orbitals often changes a share by 10 to 60% of itself, and typically moves a centre by 0.1 eV, or by 0.3 for an early metal's d and 0.7 for a metal's p."}, "notes": ["Our DFT code projects the states on free atoms' orbitals, made orthogonal by Löwdin's method, and our own script averages over energy, so counts and shares are approximate.", "A shell's centre is the mean energy of the middle 80% of its filled states, over all its element's atoms, and its marks are the means around their 10% and 90% points. Its count includes its share of the bonds, so a formally empty shell has one too.", "What a shell has below the lowest energy that is counted, as in the 2s bands of N, O and F, is left out, so its count can be short.", "Energies are from the valence-band top, and states are counted down to −12 eV, or −17 for Rb 4p. A shell may have gaps between its marks, so its centre is a mean and needn't be a level. Weight in a distant band can pull a mark far out, and the centre too.", "The shares of the highest filled and the lowest empty state are means over any states that are degenerate with them. Those within 0.3 eV can differ, since a flatter band nearby can outweigh that state.", "The rest of the states lies in shells that aren't named, such as most elements' outer s, or in no orbital, as between the atoms. Most metals' empty p shells aren't projected on, so their neighbours' counts and shares take in part of that weight.", "The d shell of Yb is wide enough to take in part of the neighbours' states, so its weight in the filled states can be too high.", "These states are calculated without spin–orbit coupling, which would split Rb 4p and Yb 4f.", "The remaining notes are on the crystal's structure and ground state.", "r²SCAN binds trivalent Yb too weakly, by about 0.6 eV for each Yb atom beyond its usual error, and divalent YbCl₂ by 0.4, in our tests against measurement. It also puts Yb's filled 4f levels too high, which narrows the gap of a compound of divalent Yb or closes it.", "Beside the open 4f shell of trivalent Ce, Eu or Yb, the gap in r²SCAN usually opens at the 4f levels, and was 4 to 8 times too narrow in our tests on five oxides.", "With spin–orbit coupling a gap in r²SCAN is usually too narrow, so it needn't be nearer the real one than the gap without.", "r²SCAN can choose the wrong magnetic order, or give one to a crystal that really has none."], "caution": "The crystal's structure or ground state is in some doubt; see the notes after the results.", "values": {"filled_shells": {"Rb 4p": {"electrons_per_atom": 5.9, "centre_eV": -8.97, "lower_mark_eV": -9.1, "upper_mark_eV": -8.9}, "Yb 5d": {"electrons_per_atom": 1.1, "centre_eV": -3.54, "lower_mark_eV": -6.6, "upper_mark_eV": -3.2}, "Yb 4f": {"electrons_per_atom": 13.0, "centre_eV": -1.08, "lower_mark_eV": -2.6, "upper_mark_eV": -0.1}, "F 2p": {"electrons_per_atom": 5.7, "centre_eV": -2.96, "lower_mark_eV": -3.8, "upper_mark_eV": -2.2}}, "shares_within_0.3_eV_of_the_valence_band_top_percent": {"Yb 4f": 95, "F 2p": 4}, "shares_within_0.3_eV_of_the_conduction_band_bottom_percent": {"Yb 4f": 95, "F 2p": 5, "the rest": 1}, "shares_of_the_highest_filled_state_percent": {"Yb 4f": 92, "F 2p": 7}, "shares_of_the_lowest_empty_state_percent": {"Yb 4f": 95, "F 2p": 4, "the rest": 1}}, "structure": {"cell": {"a": 6.221, "c": 15.1}, "sites": [["Rb", "6c", 0, 0, 0.2489], ["Na", "3a", 0, 0, 0], ["Yb", "3b", 0, 0, 0.5], ["F", "18f", 0.0089, 0.4829, 0.247]], "relaxed_in": "r²SCAN", "starting_structure": "a guess, made by putting other elements into another crystal's structure, and relaxing or resizing it with learned potentials"}, "ground_state": {"method": "r²SCAN", "program": "our DFT code", "energy_above_hull_meV_per_atom": 0, "magnetic_order": "antiferromagnetic"}, "notes_on_the_results": {"notes": ["The highest energy at which Rb 4p holds most of the states is −8.82 eV, and the next band begins 4.60 eV above that.", "The remaining notes are on the crystal's structure and ground state.", "The crystal's relaxation began in space group I4/m with 10 atoms in the primitive cell, and didn't keep that symmetry."]}, "run_times": {"this_property": ["Our DFT code, r²SCAN single point with density of states (20 atoms, 75 k-points, 726-point k-mesh for the density of states, spin-polarised): 3.4 min on 16 vCPUs (Intel Xeon)."]}}